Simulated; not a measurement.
{"formula": "AgCdAlTe3", "space_group": "Cm", "property": "electronic permittivity and Born charges", "method": {"name": "HSE06 perturbation theory, with the ions held, on the structure from r²SCAN+rVV10", "program": "dft", "known_error": "In our tests of HSE06 on 19 crystals without moments, the electronic permittivity was typically 2% from the measured one, and at worst 35% too low."}, "notes": ["Those differ slightly, which adds to the error of any difference between the runs, and can by itself fail a check.", "The structure's stability wasn't tested in HSE06.", "The values leave out spin–orbit coupling.", "The remaining notes are on the crystal's structure and ground state.", "r²SCAN+rVV10 puts Cu's and Ag's filled d levels too high, so such a compound's gap is typically 0.6 to 1.1 eV too narrow, and can close."], "caution": "Some of these results are doubtful; see the notes after them.", "structure": {"cell": {"a": 14.828, "b": 4.427, "c": 6.434, "beta": 115.74}, "sites": [["Ag", "2a", 0, 0, 0], ["Cd", "2a", 0.3283, 0, 0.3257], ["Al", "2a", 0.6595, 0, 0.6421], ["Te", "2a", 0.1602, 0, 0.8833], ["Te", "2a", 0.5014, 0, 0.2558], ["Te", "2a", 0.8242, 0, 0.5899]], "relaxed_in": "r²SCAN+rVV10", "starting_structure": "a calculated one, made by putting other elements into a structure from the Materials Project or the Crystallography Open Database and relaxing it with the learned potential PET-OMat"}, "values": {"electronic_permittivity": null, "refractive_index": null, "principal_refractive_indices": null, "birefringence": null, "reflectance_below_the_gap": null, "electronic_polarisability_Å3_per_formula_unit": null, "electronic_permittivity_tensor": null, "born_charges_e": null}, "ground_state": {"method": "r²SCAN+rVV10", "program": "dft", "energy_above_hull_meV_per_atom": 20, "magnetic_order": "none"}, "notes_on_the_results": {"notes": ["The numbers that follow are only as calculated, and are too unsure to count as results. The response to a field didn't converge with the k-points of our usual mesh, and a run on a finer one gave no result.", "Electronic permittivity ε∞, with the ions held: 6.84 along b, and from 6.96 to 7.00 in the plane of a and c, with a mean of 6.93. Well below the gap and above the vibrations, the mean gives a refractive index of 2.633, and the birefringence is 0.031.", "Born charges in e, as means over directions: Ag +1.07, Cd +2.22, Al +2.44 (principal values +2.12, +2.50 and +2.71), Te1 −1.96 (principal values −2.52, −2.03 and −1.32), Te2 −1.81 (principal values −2.38, −1.71 and −1.36), Te3 −1.96 (principal values −2.42, −1.96 and −1.49).", "Where the gap without exact exchange is narrow or closed, as it is here, HSE06's electronic permittivity can be far off."]}, "run_times": {"this_property": ["HSE06 single point (6 atoms, 48 k-points): 17 s on 16 vCPUs (AMD EPYC).", "HSE06 DFPT permittivity and Born charges with their ground state (6 atoms, 48 k-points): 14 min on 16 vCPUs (AMD EPYC).", "r²SCAN DFPT permittivity and Born charges with their ground state (6 atoms, 48 k-points): 44 s on 16 vCPUs (AMD EPYC).", "r²SCAN DFPT permittivity and Born charges with their ground state (6 atoms, 135 k-points, further k-points of its own for the field's response): 39 s on 16 vCPUs (AMD EPYC).", "HSE06 DFPT permittivity and Born charges with their ground state, unfinished (6 atoms, 225 k-points): 10 h on 32 vCPUs (AMD EPYC).", "Together these used 324 vCPU-hours."]}}